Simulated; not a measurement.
{"material": "Pnma Ir₂Si(100) on Fd-3m SrPd₂(100)", "family": "joints between two conductors", "design": {"substrate": "SrPd2", "film": "Ir2Si", "fit": 1}, "method": "One abrupt interface between two stoichiometric slabs in vacuum, at 0 K, with the film strained to the substrate. Indices are on the axes of each space group's standard setting. Each crystal was relaxed beforehand in r²SCAN+rVV10 in VASP. The learned potential PET-MAD ranked its faces and endings, and with D3 chose the arrangement, and but for magnetic metals and some other magnets set the film's thinning and inner displacements and each slab's far face, which DFT holds as they are. r²SCAN+rVV10 in our DFT code (PAW, 480 eV, dipole correction) relaxed up to 6 Å on each side of the interface, and the same atoms of each slab alone, for up to three pairs of endings. The values are those of the pair with the highest work of separation less the cost of its two cuts, which is the potential's less what the bare slabs gain in DFT.", "check_against_measurements": {"summary": "The works were compared with published values for 30 pairs. The 6 pairs of solid elements, whose values rest on estimated surface energies, were 0.27 J/m² off (root mean square), but the 24 of a metal on a carbide, nitride or boride, mostly measured as liquid drops and then raised by 28% (the median by which the solid metals' calculated surface energies exceed their liquids' measured surface tensions), were 1.3 J/m² too high on average, and their differences hardly beat predicting none (1.15 against 1.26 J/m²). The work functions of 41 faces, nearly all of elements, were 0.31 eV off, and 0.11 eV too low on average. Works between other compounds, and the distance, are unchecked. About a fifth of the library was added after this comparison: most of its magnets, ordered alloys and semimetals, every crystal of over 24 atoms, and those with Pr, Nd or a noble gas.", "properties": {"work of separation": {"bar": "missed, with an error in a change of 1.18 J/m², against a bar of 0.45 and 1.44 for predicting no change", "least_change_taken_as_resolved": "1.45 J/m²"}, "contact potential": {"bar": "missed, with an error in a change of 0.41 eV, against a bar of 0.30 and 0.82 for predicting no change", "least_change_taken_as_resolved": "0.45 eV"}}}, "warnings": ["Nothing tests how far the two crystals would react in time, or whether this interface could be grown. Other faces, endings or oxygen contents can give very different values."], "caution": "Some of these results are doubtful; see the notes after them.", "substrate": {"formula": "SrPd2", "space_group": "Fd-3m", "lattice_lengths_A": [7.834, 7.834, 7.834], "face": "(100)", "cells_in_the_ending": 1, "outer_planes_before_relaxing": "Pd₂, Sr at 1.0 Å, Pd₂ at 2.0 Å, Sr at 2.9 Å", "on_the_relaxed_bare_face": "each element's outermost atom lies at a depth of 0.0 Å for Pd and 0.4 Å for Sr", "bare_work_function_eV": 3.86}, "film": {"formula": "Ir2Si", "space_group": "Pnma", "lattice_lengths_A": [5.265, 3.976, 7.646], "face": "(100)", "cells_in_the_ending": 1, "outer_planes_before_relaxing": "Ir₂, IrSi at 1.1 Å, IrSi at 1.8 Å, Ir₂ at 2.8 Å", "on_the_relaxed_bare_face": "each element's outermost atom lies at a depth of 0.0 Å for Ir and 0.1 Å for Si", "note": "The lattice lengths are the unstrained crystal's, and the bare levels the strained film's.", "bare_work_function_eV": 4.71}, "fit": "2 cells of Ir₂Si(100) on 2 of SrPd₂(100), with [010] along [001], in 61.4 Å² and 96 atoms; the film is strained by +2.5% and −1.5% in the plane and −0.4% along its normal", "values": {"work_of_separation_J_per_m2": 2.89, "shortest_distance_across_A": 2.47, "contact_potential_eV": 0.85}, "standard_errors": {"work_of_separation_J_per_m2": 0.04, "contact_potential_eV": 0.69, "shortest_distance_across_A": 0.03}, "definitions": {"work_of_separation_J_per_m2": "The energy to part the interface into two relaxed slabs, with the film still strained.", "shortest_distance_across_A": "The shortest distance between an atom of the substrate and one of the film.", "contact_potential_eV": "The film's work function less the substrate's, on the bare faces that join.", "standard_errors": "Rough allowances for tied endings, a field in a slab, charge in r²SCAN's bands or a semimetal's gap on the k-mesh. They aren't statistical, and leave out the method's own error."}, "search": ["the learned potential PET-MAD, with D3's dispersion, relaxed 96 placings of 9 pairs of endings, and has a work of separation of 3.02 J/m² for this one", "SrPd₂ ends, before relaxing and in one cell of its face, in Pd₂, Sr at 1.0 Å, Pd₂ at 2.0 Å, Sr at 2.9 Å", "Ir₂Si ends, before relaxing and in one cell of its face, in Ir₂, IrSi at 1.1 Å, IrSi at 1.8 Å, Ir₂ at 2.8 Å"], "other_endings": ["in the same DFT with SrPd₂ ending in Sr, Pd₂ at 1.0 Å, Sr at 2.0 Å, Pd₂ at 2.9 Å, which ranks 0.09 J/m² behind: contact potential +2.23 eV and work of separation 2.80 J/m², with a bare work function of 2.48 eV for SrPd₂ and Ir–Pd nearest across (its joined cell's furthest atom, of Ir, moved 1.09 Å; less sure, for a rearranged bare slab)", "in the same DFT with SrPd₂ ending in Pd, Sr at 1.0 Å, Pd₂ at 2.0 Å, Sr at 2.9 Å (the cut goes through a plane of Pd₂, and leaves it partly filled, with Pd) and Ir₂Si ending in Ir, IrSi at 1.1 Å, IrSi at 1.8 Å, Ir₂ at 2.8 Å (the cut goes through a plane of Ir₂, and leaves it partly filled, with Ir), which ranks 0.14 J/m² behind: contact potential +1.59 eV and work of separation 2.92 J/m², with a bare work function of 3.27 eV for SrPd₂, a bare work function of 4.86 eV for Ir₂Si and Si–Pd nearest across (its joined cell's furthest atom, of Pd, moved 2.82 Å; less sure, for a rearranged joined cell and a rearranged bare slab)", "another pair of endings ties with the first, in this ranking or in the potential's alone, so its values could have come first"], "bonding": "shortest distance across 2.47 Å (Ir–Pd, the film's atom first); contacts within 1.17 times their covalent radii and 0.7 Å of both atoms' shortest: Ir–Pd 14.7 per nm² at 2.47–3.18 Å, Si–Pd 3.3 per nm² at 2.53–2.61 Å, Ir–Sr 6.5 per nm² at 2.99–3.32 Å, Si–Sr 3.3 per nm² at 3.43–3.44 Å", "structure": {"cell_A": [[5.539, 5.539, 0.0], [-5.539, 5.539, 0.0], [0.0, 0.0, 38.4]], "symbols": "Sr Pd Pd Sr Pd Pd Sr Pd Pd Sr Pd Pd Sr Pd Pd Sr Pd Pd Sr Pd Pd Sr Pd Pd Sr Pd Pd Sr Pd Pd Sr Pd Pd Sr Pd Pd Ir Si Si Ir Ir Ir Ir Si Si Ir Ir Ir Ir Si Si Ir Ir Ir Ir Si Si Ir Ir Ir Ir Si Si Ir Ir Ir Ir Si Si Ir Ir Ir Ir Si Si Ir Ir Ir Ir Si Si Ir Ir Ir Ir Si Si Ir Ir Ir Ir Si Si Ir Ir Ir", "substrate_atoms": 36, "positions_from_the_learned_potential_A": [[-0.0, 5.54, 7.1], [1.42, 2.77, 8.19], [-1.43, 8.31, 8.2], [-2.77, 5.54, 9.24], [0.0, 4.17, 10.08], [0.0, 1.38, 10.08], [2.77, 2.77, 11.13], [-1.38, 5.54, 12.07], [-4.16, 5.54, 12.07], [0.01, 8.31, 13.08], [-2.79, 6.91, 13.99], [2.73, 4.17, 13.99], [0.04, 0.1, 14.95], [1.42, 2.76, 15.96], [-1.42, 8.3, 15.8], [-2.81, 5.46, 17.32], [0.23, 4.24, 17.83], [-0.01, 1.49, 17.93], [-0.0, 0.0, 7.1], [1.42, 8.31, 8.19], [-1.43, 2.77, 8.2], [2.77, 5.54, 9.24], [0.0, 9.71, 10.08], [0.0, 6.92, 10.08], [-2.77, 2.77, 11.13], [4.16, 5.54, 12.07], [1.38, 5.54, 12.07], [-0.01, 2.83, 13.08], [2.84, 6.92, 14.01], [-2.76, 4.15, 14.05], [-0.02, 5.55, 15.07], [1.38, 8.15, 15.88], [-1.44, 2.84, 16.1], [2.9, 5.54, 17.15], [0.08, 9.72, 17.47], [-0.39, 7.2, 17.99], [-0.01, 1.7, 31.3], [-3.84, 5.53, 31.26], [3.09, 6.91, 30.99], [1.27, 8.73, 30.66], [4.98, 5.02, 29.85], [-1.63, 3.32, 29.77], [-3.53, 5.21, 28.83], [0.07, 1.62, 28.88], [1.61, 8.39, 28.31], [3.37, 6.62, 28.11], [-0.13, 10.13, 27.27], [-2.01, 3.69, 27.09], [0.01, 1.68, 26.35], [-3.72, 5.41, 26.14], [3.2, 6.8, 25.68], [1.39, 8.6, 25.46], [4.89, 5.09, 24.7], [-1.51, 3.2, 24.49], [-3.56, 5.25, 23.75], [0.17, 1.5, 23.55], [1.47, 8.54, 22.95], [3.36, 6.59, 22.83], [-0.16, 10.17, 22.15], [-2.02, 3.69, 21.91], [-0.04, 1.74, 21.22], [-3.88, 5.61, 20.5], [3.27, 6.74, 20.36], [1.31, 8.67, 20.37], [4.99, 5.14, 19.63], [-1.7, 3.2, 19.28], [2.76, 4.47, 31.3], [-1.07, 8.3, 31.26], [0.32, 4.14, 30.99], [-1.5, 5.96, 30.66], [2.21, 2.25, 29.85], [1.14, 6.09, 29.77], [-0.76, 7.98, 28.83], [2.84, 4.39, 28.88], [-1.16, 5.62, 28.31], [0.6, 3.85, 28.11], [-2.9, 7.36, 27.27], [0.76, 6.46, 27.09], [2.78, 4.45, 26.35], [-0.95, 8.18, 26.14], [0.43, 4.03, 25.68], [-1.38, 5.83, 25.46], [2.12, 2.32, 24.7], [1.27, 5.96, 24.51], [-0.82, 8.02, 23.75], [2.97, 4.24, 23.47], [-1.31, 5.74, 22.95], [0.62, 3.87, 22.83], [-2.95, 7.38, 22.06], [0.71, 6.52, 22.0], [2.82, 4.38, 21.1], [-1.16, 8.3, 20.11], [0.37, 3.97, 20.37], [-1.49, 5.86, 20.32], [2.03, 2.31, 19.45], [1.22, 6.01, 19.55]], "relaxed_positions_A": [[-0.0, 5.54, 7.1], [1.42, 2.77, 8.19], [-1.43, 8.31, 8.2], [-2.77, 5.54, 9.24], [0.0, 4.17, 10.08], [0.0, 1.38, 10.08], [2.77, 2.77, 11.13], [-1.38, 5.54, 12.07], [-4.16, 5.54, 12.07], [0.02, 8.31, 13.05], [-2.79, 6.91, 13.98], [2.74, 4.19, 13.99], [0.05, 0.09, 14.95], [1.45, 2.78, 15.95], [-1.4, 8.29, 15.78], [-2.79, 5.43, 17.33], [0.21, 4.26, 17.81], [0.02, 1.5, 17.91], [-0.0, 0.0, 7.1], [1.42, 8.31, 8.19], [-1.43, 2.77, 8.2], [2.77, 5.54, 9.24], [0.0, 9.71, 10.08], [0.0, 6.92, 10.08], [-2.77, 2.77, 11.13], [4.16, 5.54, 12.07], [1.38, 5.54, 12.07], [-0.0, 2.82, 13.05], [2.83, 6.92, 14.0], [-2.76, 4.16, 14.04], [-0.02, 5.55, 15.04], [1.41, 8.17, 15.9], [-1.41, 2.81, 16.03], [2.88, 5.54, 17.17], [0.04, 9.71, 17.49], [-0.37, 7.2, 18.0], [-0.06, 1.73, 31.36], [-3.89, 5.56, 31.32], [3.03, 6.95, 31.05], [1.22, 8.76, 30.72], [4.93, 5.05, 29.9], [-1.68, 3.36, 29.83], [-3.58, 5.25, 28.89], [0.02, 1.65, 28.93], [1.55, 8.42, 28.37], [3.32, 6.66, 28.16], [-0.18, 10.16, 27.32], [-2.06, 3.73, 27.14], [-0.05, 1.71, 26.41], [-3.77, 5.44, 26.19], [3.15, 6.83, 25.73], [1.33, 8.64, 25.52], [4.84, 5.13, 24.75], [-1.55, 3.21, 24.52], [-3.61, 5.29, 23.82], [0.14, 1.53, 23.61], [1.46, 8.53, 23.05], [3.31, 6.63, 22.84], [-0.17, 10.15, 22.2], [-2.1, 3.74, 21.95], [-0.01, 1.7, 21.28], [-3.86, 5.55, 20.59], [3.25, 6.71, 20.39], [1.28, 8.66, 20.38], [4.99, 5.16, 19.67], [-1.6, 3.16, 19.4], [2.71, 4.5, 31.36], [-1.12, 8.33, 31.32], [0.26, 4.18, 31.05], [-1.55, 5.99, 30.72], [2.16, 2.28, 29.9], [1.08, 6.13, 29.83], [-0.81, 8.02, 28.89], [2.79, 4.42, 28.93], [-1.22, 5.65, 28.37], [0.55, 3.89, 28.16], [-2.95, 7.39, 27.32], [0.71, 6.5, 27.14], [2.72, 4.48, 26.41], [-1.0, 8.21, 26.19], [0.38, 4.06, 25.73], [-1.44, 5.87, 25.52], [2.07, 2.36, 24.75], [1.23, 5.98, 24.55], [-0.87, 8.06, 23.82], [2.93, 4.26, 23.5], [-1.32, 5.74, 23.05], [0.56, 3.91, 22.83], [-2.94, 7.36, 22.11], [0.66, 6.55, 22.03], [2.82, 4.36, 21.14], [-1.18, 8.31, 20.13], [0.41, 3.95, 20.4], [-1.49, 5.86, 20.34], [2.01, 2.27, 19.52], [1.19, 6.01, 19.59]], "largest_force_eV_per_A": 0.061}, "notes_on_the_results": {"warnings": ["Alone, the slab of Ir₂Si has rearranged, moving an atom of Si by 1.5 Å. Its bare levels are that slab's, and the work is measured against it."]}, "run_times": ["structure search with the learned potential PET-MAD and D3 (96 atoms): 406 s on 16 vCPUs (AMD EPYC).", "r²SCAN+rVV10 relaxation of a slab in our DFT code, 8 runs (36 to 96 atoms): 18 to 623 s each on 16 vCPUs (AMD EPYC, Intel Xeon).", "r²SCAN+rVV10 single point of a slab in our DFT code, 8 runs (36 to 96 atoms): 18 to 202 s each on 16 vCPUs (AMD EPYC, Intel Xeon)."]}